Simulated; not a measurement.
{"formula": "Sr2Rh2Cu3", "space_group": "C2/m", "property": "plasma frequency and Fermi velocity", "method": {"name": "r²SCAN", "program": "The DFT code and BoltzTraP2 26.3.1", "known_error": "In our tests on 28 metals, its plasma frequencies missed the measured ones by 13% in the median and were mostly too high, most of all in the magnets Fe and FeSn, at 1.7 and 2.6 times the measured."}, "notes": ["BoltzTraP2 interpolated the bands from 1016 irreducible k-points. The sums over the Fermi surface are at 300 K, without spin–orbit coupling. The plasma frequency is Drude's, unscreened. All electrons are taken to have one mean free path λ, which isn't calculated. Correlations that make electrons heavier are left out."], "values": {"plasma_frequency_eV": 3.36, "rms_fermi_velocity_1e5_m_per_s": 4.9, "resistivity_times_mean_free_path_1e-16_ohm_m2": 23.9, "lowest_plasma_frequency_eV": 2.71, "highest_plasma_frequency_eV": 3.94, "resistivity_times_mean_free_path_along_best_axis_1e-16_ohm_m2": 17.8, "resistivity_times_mean_free_path_along_worst_axis_1e-16_ohm_m2": 43.5}, "structure": {"cell": {"a": 10.619, "b": 4.2, "c": 7.1, "beta": 118.68}, "sites": [["Sr", "4i", 0.3606, 0, 0.2347], ["Rh", "4i", 0.3788, 0, 0.7974], ["Cu", "2a", 0, 0, 0], ["Cu", "4i", 0.1673, 0, 0.4222]], "relaxed_in": "r²SCAN", "starting_structure": "a calculated one from the Alexandria database"}, "ground_state": {"method": "r²SCAN", "program": "dft", "energy_above_hull_meV_per_atom": 32, "magnetic_order": "none"}, "notes_on_the_results": {"notes": ["The plasma frequency is 3.94 eV along b, 3.30 at 14° from the normal to the ab plane and 2.71 at 14° from a, with a root mean square of 3.36. On their own k-mesh, these sums have 0.36 states per eV and atom at the Fermi level.", "The resistivity times λ is 17.8 × 10⁻¹⁶ Ω m² along b, 21.5 at 18° from the normal to the ab plane and 43.5 at 18° from a, with a harmonic mean of 23.9."]}, "run_times": {"this_property": ["r²SCAN single point with band energies, 5 runs (7 atoms, 360 k-points): from 8 s (bands at 320 k-points) to 18 s (bands at 1,016 k-points) on 16 vCPUs (AMD EPYC), summing to 60 s.", "BoltzTraP2, band interpolation and Boltzmann transport, 3 runs (7 atoms, 5 bands): from 6 s (144 irreducible k-points) to 9 s (1,016 irreducible k-points) on 4 vCPUs (AMD EPYC), summing to 21 s.", "Together these used 17 vCPU-minutes."]}}